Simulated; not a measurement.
{"material": "amorphous In₆₀Zn₂₁Hf₁₉ oxide", "family": "amorphous oxide semiconductors", "design": {"base": "In", "second": "Zn", "second_percent": 21, "third": "Hf", "third_percent": 19, "fourth": null, "fourth_percent": 0}, "nominal_atomic_percent": {"Hf": 7.63, "In": 24.1, "O": 59.84, "Zn": 8.43}, "method": "One cell of this glass, which learned potentials quenched from the melt and DFT then relaxed. One cell's values scatter about the glass's. Springs kept the hot anions from pairing. So fast a quench leaves more disorder than a real glass has, and the composition may really crystallise or unmix. VASP then calculated the cells in r²SCAN+rVV10 at one k-point, without spin. A cell counts as relaxed if no force is over 0.15 eV/Å. A learned potential proposes how the ions follow a strain or a field, and directions in which it slides are pinned. That can leave one cell's modulus a fifth too high. The moduli are Voigt's averages, an upper bound. Neighbours are counted within 1.32 times the cation's usual distance to its three nearest anions, and their means are over the cations. The mean bond length averages each kind of bond's median. The formation energy is from the elements' crystals and molecules, whose runs had their own cutoff and k-meshes, with no correction. The electrons' responses are plain r²SCAN's. ε∞ is from our DFT code, by perturbation theory on a 3×3×3 mesh, with the cells as VASP had relaxed them. The ions' part of κ is VASP's, with Born charges from a finite field at one k-point. The spectrum is VASP's, of independent electrons on a 3×3×3 mesh, with the empty bands raised by HSE06's shift. Tauc's line is fitted where α is 30,000 to 200,000 per cm, and no gap is given where it ends well below the cells' lowest transitions. The index is at 633 nm, from our DFT code's ε∞, with that spectrum's dispersion.", "check_against_measurements": {"summary": "Against measurements on dense films and bulk glasses of oxides and oxynitrides, this method's mean error, and its root-mean-square error in a change, were: density 1% low and 5% (45 cases); Young's modulus 18% low and 21% (29 cases); index 1% high and 3% (34 cases); dielectric constant κ 3% low and 37% (76 cases); Tauc gap 13% low and 23% (31 cases, and 1 with no value). Over amorphous materials of all sorts, they were 1% high and 2% for 50 bond lengths, and 1% high and 13% for 53 coordination numbers. No formation energy or thermal conductivity was compared. Those cases had ε∞ from VASP's finite field at one k-point, so the index and κ with our DFT code's ε∞ haven't been compared with measurements.", "properties": {"density": {"bar": "met", "least_change_taken_as_resolved": "12%"}, "Young's modulus": {"bar": "missed, with an error in a change of 21% (23% among films), against a bar of 11% and 64% for predicting no change", "least_change_taken_as_resolved": "26%"}, "refractive index": {"bar": "missed, with an error in a change of 4.1% among films, against a bar of 3.5% and 19% for predicting no change", "least_change_taken_as_resolved": "7%"}, "dielectric constant κ": {"bar": "missed, with an error in a change of 37% (45% among films), against a bar of 15% and 90% for predicting no change", "least_change_taken_as_resolved": "57%"}, "mean bond length": {"bar": "missed, with an error in a change of 2.7% among films, against a bar of 2% and 22% for predicting no change", "least_change_taken_as_resolved": "4%"}, "mean coordination number": {"bar": "missed, with an error in a change of 13% (15% among films), against a bar of 10% and 69% for predicting no change", "least_change_taken_as_resolved": "17%"}}}, "atoms_in_the_cell": {"Hf": 8, "In": 24, "O": 60, "Zn": 8}, "density_g_per_cm3": 7.327, "youngs_modulus_gpa": 98.52, "mean_coordination": 5.575, "mean_bond_length_angstrom": 2.123, "formation_energy_ev_per_atom": -2.193, "static_dielectric_constant": 16.964, "refractive_index": 2.14, "bulk_modulus_gpa": 94.394, "shear_modulus_gpa": 37.148, "electronic_dielectric_constant": 4.379, "hse06_gap_between_levels_at_gamma_ev": 2.485, "failures": [], "structure_from_the_learned_potential": {"cubic_cell_side_angstrom": 10.889, "positions_angstrom": {"Hf": [[0.518, 3.02, 5.112], [0.656, 0.742, 10.484], [0.917, 6.201, 5.866], [0.649, 9.779, 2.974], [4.028, 2.491, 10.134], [9.006, 5.126, 4.277], [6.926, 4.554, 0.96], [5.981, 1.21, 1.811]], "In": [[9.246, 8.315, 5.35], [6.553, 6.25, 6.165], [1.276, 6.221, 2.867], [6.006, 3.413, 4.356], [7.647, 9.608, 7.972], [6.664, 8.385, 3.221], [8.878, 6.916, 8.97], [9.431, 6.737, 1.22], [8.766, 9.716, 0.564], [2.688, 1.545, 2.204], [3.244, 1.254, 5.364], [3.347, 10.456, 8.453], [3.787, 4.41, 7.139], [9.309, 1.142, 6.989], [1.223, 4.69, 10.166], [10.032, 3.522, 1.487], [1.182, 8.275, 10.769], [6.183, 2.012, 7.731], [3.462, 8.89, 5.079], [6.239, 0.194, 4.957], [9.369, 4.09, 7.873], [3.406, 7.274, 8.388], [0.709, 9.535, 7.093], [4.039, 6.948, 0.713]], "O": [[3.296, 5.819, 2.359], [2.365, 6.583, 10.139], [8.048, 5.824, 10.695], [2.248, 7.234, 4.595], [10.7, 7.593, 6.849], [2.455, 2.996, 6.283], [5.074, 6.257, 7.743], [4.469, 2.296, 3.162], [0.274, 5.346, 1.152], [8.251, 8.256, 1.912], [1.24, 9.841, 9.358], [7.708, 5.369, 7.971], [9.616, 0.283, 10.186], [7.804, 6.864, 4.524], [7.592, 4.282, 5.407], [5.311, 5.473, 10.86], [5.595, 10.405, 3.024], [4.465, 10.503, 5.904], [5.668, 2.841, 0.502], [0.2, 2.728, 10.755], [5.299, 2.09, 5.832], [2.386, 1.273, 9.596], [9.631, 10.085, 7.424], [1.968, 0.418, 6.983], [2.666, 10.136, 3.541], [8.174, 2.873, 0.848], [10.272, 4.714, 5.994], [10.021, 8.004, 10.458], [7.893, 7.807, 7.062], [10.218, 3.585, 3.512], [5.884, 4.692, 2.664], [2.843, 3.2, 0.854], [8.173, 2.357, 8.463], [4.371, 8.883, 9.415], [9.819, 10.654, 2.302], [0.083, 9.541, 4.857], [7.145, 1.645, 3.521], [4.867, 4.947, 5.385], [7.22, 0.383, 6.879], [4.884, 0.948, 8.963], [10.404, 6.64, 4.201], [2.694, 8.737, 7.097], [5.16, 7.711, 4.601], [7.541, 8.758, 9.788], [5.446, 8.336, 1.397], [10.804, 2.569, 7.386], [8.525, 5.114, 2.283], [2.756, 8.54, 1.15], [1.507, 4.74, 4.456], [0.339, 8.028, 2.017], [4.183, 0.667, 0.938], [1.296, 0.198, 1.347], [7.877, 9.771, 4.526], [1.661, 1.744, 3.993], [10.456, 5.374, 9.049], [7.017, 0.138, 0.427], [5.192, 3.591, 8.614], [2.288, 5.867, 7.239], [9.845, 1.578, 5.089], [2.698, 3.749, 9.039]], "Zn": [[8.197, 1.6, 10.32], [3.981, 9.757, 1.966], [6.123, 5.329, 9.117], [4.117, 4.054, 2.04], [1.723, 2.238, 7.962], [4.011, 6.141, 4.154], [5.845, 9.317, 10.627], [8.897, 0.579, 3.752]]}}, "structure_relaxed_by_dft": {"cubic_cell_side_angstrom": 10.87, "positions_angstrom": {"Hf": [[0.526, 3.011, 5.114], [0.669, 0.719, 10.438], [0.904, 6.208, 5.878], [0.665, 9.764, 2.983], [4.049, 2.49, 10.095], [8.982, 5.118, 4.275], [6.917, 4.553, 0.956], [5.968, 1.209, 1.811]], "In": [[9.21, 8.308, 5.34], [6.524, 6.257, 6.148], [1.259, 6.206, 2.874], [5.973, 3.413, 4.346], [7.6, 9.602, 7.96], [6.651, 8.368, 3.213], [8.902, 6.922, 8.927], [9.421, 6.724, 1.208], [8.765, 9.7, 0.559], [2.65, 1.58, 2.159], [3.218, 1.212, 5.297], [3.371, 10.439, 8.395], [3.774, 4.393, 7.124], [9.308, 1.134, 6.993], [1.243, 4.657, 10.165], [10.025, 3.499, 1.491], [1.192, 8.263, 10.767], [6.182, 2.024, 7.687], [3.463, 8.866, 5.097], [6.222, 0.188, 4.956], [9.365, 4.088, 7.866], [3.399, 7.252, 8.392], [0.696, 9.505, 7.092], [4.032, 6.937, 0.726]], "O": [[3.273, 5.815, 2.359], [2.367, 6.567, 10.143], [8.024, 5.817, 10.654], [2.232, 7.235, 4.599], [10.632, 7.556, 6.898], [2.46, 2.968, 6.237], [5.066, 6.248, 7.736], [4.44, 2.295, 3.146], [0.277, 5.328, 1.156], [8.231, 8.238, 1.894], [1.243, 9.814, 9.336], [7.72, 5.387, 7.934], [9.604, 0.284, 10.156], [7.773, 6.848, 4.491], [7.564, 4.263, 5.401], [5.289, 5.454, 10.844], [5.573, 10.387, 3.028], [4.466, 10.469, 5.954], [5.664, 2.839, 0.509], [0.225, 2.706, 10.743], [5.271, 2.074, 5.803], [2.408, 1.258, 9.563], [9.6, 10.056, 7.431], [1.95, 0.4, 6.939], [2.67, 10.168, 3.596], [8.165, 2.871, 0.839], [10.255, 4.705, 5.988], [10.019, 7.999, 10.433], [7.825, 7.826, 7.014], [10.206, 3.589, 3.513], [5.87, 4.7, 2.66], [2.836, 3.229, 0.813], [8.167, 2.361, 8.443], [4.364, 8.868, 9.407], [9.816, 10.618, 2.314], [0.092, 9.501, 4.871], [7.124, 1.65, 3.504], [4.851, 4.941, 5.38], [7.219, 0.393, 6.857], [4.91, 0.939, 8.94], [10.377, 6.633, 4.216], [2.674, 8.696, 7.095], [5.155, 7.695, 4.615], [7.54, 8.733, 9.765], [5.44, 8.31, 1.401], [10.802, 2.569, 7.363], [8.513, 5.105, 2.276], [2.738, 8.52, 1.207], [1.508, 4.743, 4.472], [0.322, 8.019, 2.034], [4.165, 0.681, 0.93], [1.295, 0.17, 1.329], [7.858, 9.76, 4.503], [1.614, 1.742, 3.939], [10.459, 5.356, 9.055], [7.007, 0.131, 0.433], [5.205, 3.59, 8.598], [2.277, 5.848, 7.245], [9.823, 1.582, 5.086], [2.713, 3.734, 9.006]], "Zn": [[8.18, 1.602, 10.289], [3.971, 9.752, 1.972], [6.145, 5.342, 9.103], [4.108, 4.068, 2.021], [1.738, 2.218, 7.931], [3.985, 6.129, 4.152], [5.847, 9.293, 10.616], [8.879, 0.598, 3.739]]}}, "run_times": ["r²SCAN response to a field in our DFT code, 4 runs (99 to 100 atoms): 31 to 35 s each on one H100."]}